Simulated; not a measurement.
{"formula": "CrNi2Pd", "space_group": "P4/mmm", "property": "orbital make-up of the electronic states", "method": {"name": "r²SCAN, with Löwdin's projections of the states", "program": "our DFT code", "known_error": "In our tests on 61 crystals, our DFT code and VASP agreed within 0.05 eV on a centre and 1 point on a share nine times in ten, but another choice of orbitals often changes a share by 10 to 60% of itself, and typically moves a centre by 0.1 eV, or by 0.3 for an early metal's d and 0.7 for a metal's p."}, "notes": ["Our DFT code projects the states on free atoms' orbitals, made orthogonal by Löwdin's method, and our own script averages over energy, so counts and shares are approximate.", "A shell's centre is the mean energy of the middle 80% of its filled states, over all its element's atoms, and its marks are the means around their 10% and 90% points. Its count includes its share of the bonds, so a formally empty shell has one too.", "Energies are from the Fermi level, and states are counted down to −12 eV, or −17 for Cr 3d. A shell may have gaps between its marks, so its centre is a mean and needn't be a level. Weight in a distant band can pull a mark far out, and the centre too.", "Densities of states are of both spins, and are converged to about 5%, except beside narrow peaks and in dips. Those at the Fermi level are averaged over about 0.1 eV, so beside a steep edge they take in its tail.", "The rest of the states lies in shells that aren't named, such as most elements' outer s, or in no orbital, as between the atoms. Most metals' empty p shells aren't projected on, so their neighbours' counts and shares take in part of that weight.", "The remaining notes are on the crystal's structure and ground state.", "r²SCAN puts the magnetic metals Cr, Fe and Co too low in energy beside many of their compounds, so one that has been made can seem unstable, most of all where that element is among its competing phases.", "r²SCAN can give a metal moments that are too large, or that the real one lacks, and can choose the wrong order."], "structure": {"cell": {"a": 3.686, "c": 3.649}, "sites": [["Cr", "1a", 0, 0, 0], ["Ni", "2e", 0, 0.5, 0.5], ["Pd", "1c", 0.5, 0.5, 0]], "relaxed_in": "r²SCAN", "starting_structure": "a calculated one from the Alexandria database"}, "values": {"filled_shells": {"Cr 3d": {"electrons_per_atom": 5.0, "centre_eV": -2.22, "lower_mark_eV": -4.8, "upper_mark_eV": -0.4}, "Ni 3d": {"electrons_per_atom": 8.8, "centre_eV": -1.87, "lower_mark_eV": -3.8, "upper_mark_eV": -0.6}, "Pd 4d": {"electrons_per_atom": 9.3, "centre_eV": -3.84, "lower_mark_eV": -5.3, "upper_mark_eV": -1.3}}, "states_at_the_fermi_level_per_eV_per_atom": 0.92, "mean_states_per_eV_per_atom_in_ranges_from_the_fermi_level": {"−1.5 to 0 eV": 1.64, "−0.3 to 0 eV": 1.09, "0 to 0.3 eV": 1.05, "0 to 1.5 eV": 0.58}, "shares_at_the_fermi_level_percent": {"Ni 3d": 48, "Cr 3d": 31, "Pd 4d": 11, "the rest": 9}, "states_at_the_fermi_level_per_eV_per_atom_of_its_element": {"Cr 3d": 1.15, "Ni 3d": 0.88, "Pd 4d": 0.41}}, "ground_state": {"method": "r²SCAN", "program": "our DFT code", "energy_above_hull_meV_per_atom": 86, "magnetic_order": "ferrimagnetic"}, "notes_on_the_results": {"notes": ["Within 1.5 eV of the Fermi level the density of states, per eV and atom and averaged over about 0.1 eV, is highest (2.48) at the lower end of that range. Within 1.5 eV of the Fermi level it is lowest (0.28) at +1.15 eV."]}, "run_times": {"this_property": ["Our DFT code, r²SCAN single point with density of states (8 atoms, 10×10×10 k-mesh, 18×18×18 k-mesh for the density of states, spin-polarised): 57 s on 16 vCPUs (AMD EPYC)."]}}